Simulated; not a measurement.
{"formula": "SmCrO3", "space_group": "Pnma", "property": "sound speeds, the Debye temperature, and rough estimates of the thermal conductivity", "method": {"name": "Christoffel's equation for sound, starting from the crystal as relaxed in optB88-vdW", "program": "VASP 6.6.1", "run_in": "optB88-vdW", "by_quantity": ["Debye temperature, longitudinal speed of sound, transverse speed of sound: optB88-vdW, from the elastic constants"], "in_general": "The elastic constants, from strained cells in the ground state's own method, give the speeds and the Debye temperature. Cahill's model gives the conductivity of a glass, and Slack's formula a rough one for the crystal, with no scattering calculated and the anharmonicity guessed from Poisson's ratio. In our test on 51 measured crystals, with r²SCAN's elastic constants, Slack's was typically off by a factor of 2.6, either way. The ground state's own program gives the stresses. Our own scripts fit the elastic constants to them, and apply the published formulas.", "caveats": ["Our PAW files hold the 4f electrons of Sm in the core, as those of a trivalent ion, so its 4f moments and levels are left out unless a method treats that shell by name."]}, "structure": {"cell": {"a": 5.558, "b": 7.656, "c": 5.352}, "sites": [["Sm", "4c", 0.0587, 0.25, 0.4861], ["Cr", "4a", 0, 0, 0], ["O", "4c", 0.4766, 0.25, 0.5892], ["O", "8d", 0.2046, 0.5466, 0.7014]], "relaxed_in": "optB88-vdW", "starting_structure": "a calculated one from the Materials Project"}, "values": {"longitudinal_sound_speed_of_a_polycrystal_in_km/s": 6.55, "shear_sound_speed_of_a_polycrystal_in_km/s": 3.55, "Debye_mean_of_the_sound_speeds_in_km/s": 3.94, "highest_sound_speed_in_any_direction_in_km/s": 6.9, "lowest_sound_speed_in_any_direction_in_km/s": 2.83, "acoustic_impedance_of_a_polycrystal_in_MRayl": 47.8, "Debye_temperature_from_the_elastic_constants_in_K": 522, "least_lattice_thermal_conductivity_at_300_K_by_Cahill's_model_in_W/(m_K)": 1.23, "lattice_thermal_conductivity_at_300_K_by_Slack's_formula_in_W/(m_K)": 7.6}, "notes_on_the_results": {"notes": ["Sound, from the elastic constants by VASP's optB88-vdW: in a polycrystal 6.55 km/s lengthwise and 3.55 in shear, from a bulk modulus of 191 GPa, a shear modulus of 91.8 GPa and a density of 7.30 g/cm³. Its acoustic impedance is 47.8 MRayl.", "The three waves' speeds in km/s are 6.04, 3.90 and 3.82 along a; 6.90, 3.82 and 3.45 along b; 6.37, 3.90 and 3.45 along c. Over all directions they range from 2.83 to 6.90.", "Debye temperature: 522 K, from a mean speed of 3.94 km/s, which is over the single crystal's directions and weights the slowest waves most.", "Cahill's model gives 1.23 W/(m K) at 300 K for the conductivity that its lattice would have as a glass, which is roughly the least that it could have.", "Slack's formula gives 7.6 W/(m K) at 300 K, for 20 atoms in the primitive cell and a Grüneisen parameter of 1.73, which is only guessed from Poisson's ratio, 0.29. No scattering of phonons was calculated."]}, "run_times": {"this_calculation": ["The learned potential PET-OMat, finite-difference Hessian to precondition DFT's relaxation, 7 runs (20 atoms): 10 to 12 s each on 4 vCPUs (Intel Xeon), summing to 75 s.", "VASP, optB88-vdW relaxation in a fixed cell for the elastic constants, 7 runs (20 atoms, 90 k-points, spin-polarised): from 6.2 min (2 steps) to 10 min (3 steps) on 32 vCPUs, summing to 60 min.", "Together these used 32 vCPU-hours."]}}